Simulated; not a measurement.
{"formula": "CaHgSn", "space_group": "P6_3mc", "property": "phonon-limited electrical resistivity", "method": {"name": "An attempt at harmonic phonons and their coupling to the electrons by linear response in PBEsol, with spin–orbit coupling, and then at the Boltzmann equation, whose result our own script scales to the converged plasma energy", "program": "dft"}, "notes": ["The second relaxation has no spin–orbit coupling.", "It's in PBEsol since we don't run r²SCAN's linear response with spin–orbit coupling."], "caution": "Some of these results are doubtful; see the notes after them.", "values": {"resistivity_300K_microohm_cm": null}, "structure": {"cell": {"a": 4.834, "c": 7.809}, "sites": [["Ca", "2a", 0, 0, 0], ["Hg", "2b", "1/3", "2/3", 0.1854], ["Sn", "2b", "1/3", "2/3", 0.7873]], "relaxed_in": "r²SCAN", "starting_structure": "a calculated one from the Materials Project"}, "ground_state": {"method": "r²SCAN", "program": "dft", "energy_above_hull_meV_per_atom": 0, "magnetic_order": "none"}, "notes_on_the_results": {"notes": ["No value is given. Its Fermi surface has features that are too fine for the mesh. There were 3 runs, in which the phonons' mesh, the k-points and the Fermi surface's mesh stood for supercells of the following widths. At 14, 29 and 86 Å, the Fermi surface wasn't well resolved, and λ was 0.16. At 14, 29 and 115 Å, the Fermi surface wasn't well resolved, and λ was 0.15. At 14, 29 and 173 Å, the same happened. No larger mesh was tried, by our limits on a calculation's memory and time.", "The run's numbers follow all the same. They may be far off.", "The DFT code relaxed the crystal again in PBEsol, where its volume is 3.2% smaller. Linear response gave its harmonic phonons and their coupling to the electrons, with spin–orbit coupling, on a mesh that stands for a supercell 14 Å wide. The electrons' smearing of 0.4 eV, with which the phonons were calculated, can hide a weak charge-density wave. For the sums over the Fermi surface, the phonons and their coupling were interpolated onto a much denser mesh.", "By the Boltzmann equation, phonons give a perfect crystal 59.2 μΩ cm at 300 K, as the inverse of its mean conductivity. It is 47.6 in the plane of a and b, and 115 along c.", "Carriers, in PBEsol: a plasma energy of 1.79 eV, 0.15 states per eV per atom at the Fermi level, and a root mean square speed of 0.46 × 10⁶ m/s. The plasma energy is a root mean square over directions. It is 2.00 in the plane of a and b, and 1.27 along c.", "Scattering: λ = 0.15, and λ_tr = 0.16 with each collision counted by how much it turns the current. Half of λ_tr comes from phonons under 8.2 meV. The lifetime, by Drude's formula, is 25.8 fs.", "In μΩ cm, the resistivity is 1207 λ_tr over the square of the plasma energy in eV, times 0.98 for how fully 300 K excites the phonons, and times 0.98 for the rest: the current favours the states that scatter least, and the bands change within kT of the Fermi level. With only the temperature and the phonons' excitation changed, as in Ziman's formula, it rises by 0.345% per K at 300 K, and falls to 12.2 μΩ cm at 77 K, where that formula errs high. Half of the resistivity at 77 K comes from phonons under 6.7 meV.", "The mean free path, weighted by the current, is 14.9 nm. A square wire 8 nm wide along the best of three directions at right angles would have 109 μΩ cm, if its walls scatter every electron diffusely. Wires in other directions may differ: in our two tests on cubic metals, they gave up to 7% more in NiAl, and about twice as much in ReO₃.", "By Drude's formula, the resistivity is scaled from the plasma energy on the Fermi surface's mesh to the converged one. The mean free path isn't scaled, and its change with the mesh isn't given. With an eighth of the points on the mesh for the Fermi surface, the resistivity comes out 1% higher, and the wire's differs by 1%. The density of states on the mesh for the Fermi surface is 10% below the converged one, so λ is probably about as much too low. The figure that is given for the states at the Fermi level is the converged one, and not the mesh's. These numbers are from the run at 14, 29 and 173 Å. At q = (0.5, 0, 0) and q = (0.5, 0, 0.5) in the reciprocal axes of the cell that is given, where a distortion would double the primitive cell, the phonons are merely interpolated, so an instability there could be missed."], "on_the_method": {"known_error": "In our tests on 16 heavy metals it gave 0.6 to 1.3 times the measured resistivities, and typically 0.85 times. Those runs had passed the checks that this one failed."}}, "run_times": {"this_property": ["PBEsol single point, 2 runs (6 atoms): 4 s (75 k-points) and 10 s (700 k-points) on 4 vCPUs (AMD EPYC).", "PBEsol relaxation (6 atoms, 320 k-points, 6 steps): 13 s on 4 vCPUs (AMD EPYC).", "PBEsol+SOC DFPT electron–phonon coupling with its ground state, Boltzmann resistivity and Eliashberg equations, 3 runs (6 atoms, 144 k-points, 18-point q-mesh): from 17 min (3,888-point fine k- and q-mesh) to 53 min (31,104-point fine k- and q-mesh) on 60 vCPUs (AMD EPYC), summing to 95 min.", "Together these used 95 vCPU-hours."]}}